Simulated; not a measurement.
{"molecule": "GaH2(NHMe)", "what": "The cross section and rate for the ionisation of dihydrido(methylamido)gallium by electrons, with its polarisability, in the gas", "formula": "CH6GaN", "ligands": {"NHMe": "methylamido"}, "about": "Each species is calculated as one molecule in vacuum, in its lowest form found. Molecules are chosen to fill series, and some have never been made.", "series": ["The ions of MH2(NHMe), in the gas", "The ions of GaH2X, in the gas", "The ions of GaH₃₋ₙ(NHMe)ₙ, in the gas"], "method": {"structure": "The lowest form found of the neutral, a singlet, from starts that the learned potential OrbMol-v2 proposed. It was relaxed in ωB97X-D3(BJ), in PySCF.", "cross_section": "The binary-encounter-Bethe (BEB) model of Kim and Rudd (Phys. Rev. A 50, 3954), a formula with no fitted constant, on the binding and kinetic energies of Hartree–Fock orbitals from PySCF 2.15.1. Those are in def2-TZVP. The level with the largest share (100%) of the orbital that ωB97X-D3(BJ)'s ion lacks is moved to ωB97M-V's vertical ionisation energy, as is any that lies above that, and the others keep Hartree–Fock's energies, which are often too deep. The rates depend strongly on those levels, so they're rougher than the peak. It's the total over all the ions that a collision gives, but leaves out excitation followed by autoionisation. Orbitals of like energies are listed together. Atoms beyond Ne have that basis uncontracted, and SBKJC core potentials, after Huo and Kim (Chem. Phys. Lett. 319, 576). Ionisation from those cores is left out.", "on_G₀W₀'s_levels": "The same sum, on ωB97X-D3(BJ)'s orbitals in that basis, with their binding energies from PySCF's G₀W₀ (density-fitted, by analytic continuation), and with no level moved. Each estimates a band of the photoelectron spectrum, without spin–orbit coupling, though beyond about 20 eV a real band often breaks up into satellites. Levels that DFT puts deeper than 40 eV only keep DFT's energies, and are marked so. A level's make-up is Löwdin's, in the free atoms' orbitals.", "dipole_and_polarisability": "ωB97M-V without its VV10 term, in PySCF, with all electrons in x2c-TZVPPall and diffuse functions. The polarisability is the electronic part alone, from the dipole in small static fields."}, "checks_against_measurements": ["On 13 measured peak cross sections of main-group molecules (etchants, CO2 and halides of Si, Ga, Ge and Sn), BEB on Hartree–Fock's levels is off by a mean of 1.54 Å² (20.6%), and it misses the limits that were set beforehand (20% in values, 50% in their differences, and 85% of those with the right sign). Its mean signed error is -9.8%, and its largest is 3.71 Å². Its differences between related molecules are 38% off, and 10 of the 11 that are clearly not zero have the right sign. On those 13, BEB on G₀W₀'s levels is off by 22.7%, and misses the limits too. On 7 more (alcohols, oxides of nitrogen and C2H2), which are too few to judge, the two are off by 12.5% and 20.6%, or 16.1% and 19.5% with a rough value for SiMe4.", "The rates, and the cross sections away from the peak, aren't checked.", "On 240 measured photoelectron bands up to 20 eV, of 50 small closed-shell molecules with no metal (matched in order), G₀W₀ is off by a mean of 0.24 eV (1.6%) and at most 1.0 eV, which passes the limit of 3% that was set beforehand. On 58 measured first bands of closed shells, many with heavy atoms, G₀W₀ is off by a mean of 0.15 eV (1.3%) and at most 0.5 eV, which passes the limit of 3% that was set beforehand. Radicals' aren't checked.", "On 16 measured polarisabilities (of hydrides, halides, three metallocenes and OsO4), ωB97M-V is off by a mean of 0.31 Å³ (3.6%), which passes the limit of 6% that was set beforehand, as do its trends. It had no case like this one, so this counts as unchecked."], "vertical_ionisation_energy_eV": {"ωB97M-V": 8.89, "PBE0-D3(BJ)": 8.78, "r²SCAN-D4": 8.74, "B2GP-PLYP-D3(BJ)": 8.9, "CCSD(T)": 8.98}, "Hartree–Fock_orbitals_[binding_eV,kinetic_eV,electrons]": [[9.8, 40.4, 2, "moved to the ionisation energy"], [11.6, 21.8, 2], [12.5, 38.6, 2], [14.5, 28.0, 2], [15.7, 27.2, 2], [16.1, 32.8, 2], [17.7, 30.8, 2], [24.0, 41.5, 2], [30.5, 160.1, 2], [31.5, 349.8, 8], [32.2, 236.4, 2], [122.7, 166.8, 6], [178.7, 88.6, 2], [305.9, 436.0, 2], [422.6, 601.9, 2]], "BEB_cross_section_Å²": {"10 eV": 0.168, "12 eV": 0.526, "15 eV": 1.48, "20 eV": 3.44, "30 eV": 6.22, "50 eV": 8.49, "70 eV": 8.99, "100 eV": 8.78, "200 eV": 7.11, "500 eV": 4.36, "1000 eV": 2.73}, "its_peak": {"eV": 74, "Å²": 9.0}, "BEB_rate_coefficient_for_Maxwellian_electrons_m³_per_s": {"kT = 2 eV": {"value": 2.9e-16, "with_the_methods'_highest_and_lowest_ionisation_energies": [2.8e-16, 3.1e-16]}, "kT = 3 eV": {"value": 2.1e-15, "with_the_methods'_highest_and_lowest_ionisation_energies": [2.1e-15, 2.2e-15]}, "kT = 5 eV": {"value": 1.3e-14, "with_the_methods'_highest_and_lowest_ionisation_energies": [1.3e-14, 1.3e-14]}, "kT = 10 eV": {"value": 6.4e-14, "with_the_methods'_highest_and_lowest_ionisation_energies": [6.3e-14, 6.5e-14]}}, "on_G₀W₀'s_levels": {"G₀W₀_levels_[binding_eV,kinetic_eV,electrons,make-up]": [[9.1, 41.7, 2, "74% N 2p"], [11.2, 24.3, 2, "62% H 1s, 32% Ga 4p"], [11.8, 42.7, 2, "36% N 2p, 33% H 1s"], [13.9, 30.2, 2, "38% H 1s, 37% C 2p"], [14.8, 27.7, 2, "54% C 2p, 29% H 1s"], [15.2, 34.1, 2, "32% N 2p, 25% H 1s"], [16.5, 31.6, 2, "38% N 2p, 22% H 1s"], [21.5, 48.3, 2, "34% H 1s, 29% C 2s"], [25.9, 336.9, 6, "94% Ga 3d"], [26.0, 354.4, 4, "100% Ga 3d"], [27.1, 74.9, 2, "46% N 2s"], [104.9, 165.7, 6, "100% Ga 3p", "DFT's"], [155.7, 87.9, 2, "99% Ga 3s", "DFT's"], [280.0, 435.5, 2, "99% C 1s", "DFT's"], [391.6, 601.4, 2, "100% N 1s", "DFT's"]], "BEB_cross_section_Å²": {"10 eV": 0.121, "12 eV": 0.517, "15 eV": 1.55, "20 eV": 3.71, "30 eV": 6.68, "50 eV": 9.12, "70 eV": 9.65, "100 eV": 9.43, "200 eV": 7.68, "500 eV": 4.74, "1000 eV": 2.98}, "its_peak": {"eV": 75, "Å²": 9.66}, "BEB_rate_coefficient_for_Maxwellian_electrons_m³_per_s": {"kT = 2 eV": 2.9e-16, "kT = 3 eV": 2.2e-15, "kT = 5 eV": 1.4e-14, "kT = 10 eV": 6.8e-14}, "agreement": "Its first level, at 9.12 eV, is 3% above ωB97M-V's vertical ionisation energy. Its peak is 7% above that on Hartree–Fock's levels, and its rate at kT = 3 eV is 3% above theirs."}, "in_ωB97M-V": {"dipole_moment_D": 0.83, "mean_polarisability_Å³": 8.01}, "atoms_in_ωB97X-D3(BJ)_Å": "Ga 0.000 0.000 0.000; H -1.449 -0.160 0.554; H 0.473 -0.282 -1.460; C 2.678 0.794 0.870; N 1.272 0.572 1.159; H 2.877 0.562 -0.179; H 3.332 0.156 1.478; H 2.975 1.836 1.038; H 1.028 0.770 2.116", "run_times": ["ωB97X-D3(BJ) relaxations of a neutral species, with its vibrations, and its single points in four functionals and with spin–orbit coupling, and its ions at that structure, its Hartree–Fock orbitals and its dipole in small fields, in PySCF (9 atoms): 284 s on 4 vCPUs (AMD EPYC).", "ωB97X-D3(BJ) single points of a neutral and its cation, with the neutral's Hartree–Fock orbitals and G0W0 levels, in PySCF (9 atoms): 48 s on 4 vCPUs (AMD EPYC)."]}